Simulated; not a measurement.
{"formula": "Y2MnSe4", "space_group": "Fd-3m", "property": "altermagnetism and spin splitting", "method": {"name": "r²SCAN+rVV10", "program": "dft", "known_error": "Its classing of a given order agreed with a second analysis for all 137 antiferromagnets in our tests, so it is as sure as the calculated order and structure."}, "notes": ["In the calculated order, spins are opposed in half of the Mn–Mn pairs at 4.99 Å. The real crystal's pattern can be another.", "The remaining notes are on the crystal's structure and ground state.", "Without a U, the gap in r²SCAN+rVV10 of a compound with moments on an open d shell can be several times too narrow.", "r²SCAN+rVV10 can choose the wrong magnetic order, or give one to a crystal that really has none."], "structure": {"origin_choice": 2, "cell": {"a": 11.53}, "sites": [["Y", "16c", 0, 0, 0], ["Mn", "8b", 0.375, 0.375, 0.375], ["Se", "32e", 0.247, 0.247, 0.247]], "relaxed_in": "r²SCAN+rVV10", "starting_structure": "a calculated one, made by putting other elements into a structure from the Materials Project or the Crystallography Open Database and relaxing it with the learned potential PET-OMat"}, "values": {"is_altermagnet": false, "largest_spin_moment_within_a_sphere_μB": 4.34}, "ground_state": {"method": "r²SCAN+rVV10", "program": "dft", "energy_above_hull_meV_per_atom": 20, "magnetic_order": "antiferromagnetic"}, "notes_on_the_results": {"notes": ["It isn't an altermagnet, since a translation takes one spin's atoms to the other's, which makes the two spins' bands the same at every k-point. None of the orders that were searched is one."]}}